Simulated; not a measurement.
{"material": "monolayer WS₂ on NbC(100)", "family": "contacts to monolayer semiconductors", "design": {"channel": "WS2", "contact": "NbC", "face": null}, "system": "monolayer WS₂ on NbC(100)", "channel": "WS₂", "contact": "NbC", "contact_structure": "rock salt", "contact_face": "(100)", "method": "One unstrained sheet on a slab of the contact, relaxed in r²SCAN+rVV10 by our DFT code, with 0.1 eV of Gaussian smearing, from a structure that the learned potential PET-MAD had chosen and relaxed. The free sheet's HSE06 band edges, with spin–orbit shifts from r²SCAN in VASP, are placed by the electrostatic potential at the sheet's innermost atoms. The values are the cells' weighted mean.", "check_against_measurements": {"summary": "Against published spectra of 18 monolayers on clean conductors (such as those of Bruix et al.), hole barriers were 0.20 eV off (root mean square, and 0.64 at worst), and the change from one channel to another 0.13 eV off, while three monolayer transistors' electron barriers (Xing et al. and Liu et al.) were 0.16 to 0.63 eV under the calculated ones. The change from one contact to another is much less sure: in those spectra it was 0.23 eV off, no better than predicting no change (0.20), and in devices, mostly of thicker flakes that were calculated as one sheet, it was 0.34 eV off against 0.42, a gain that rests on one laboratory's series, with only 5 of 14 large calculated changes measured at half their size or more. One more measured contact gave no result, as its relaxation didn't settle. A later comparison, with one spectrum each of MoSSe, WSSe, PtTe₂, phosphorene, arsenene and PbI₂ (such as that of Sakano et al.), was worse: their hole barriers were 0.38 eV off (0.73 for phosphorene), and a change of channel 0.41 eV, against 0.73 for predicting none. Beyond those, only the dichalcogenides of Mo and W, PtSe₂, InSe and GaSe were compared. The other properties, the metallic compounds and most of the other contacts weren't.", "properties": {"electron barrier": {"bar": "missed, with an error of 0.23 eV in a change of contact in spectra, against 0.20 for predicting no change, though it met the bar in devices and, over all the spectra, for a change of channel", "least_change_taken_as_resolved": "0.45 eV"}, "hole barrier": {"bar": "missed, with an error of 0.23 eV in a change of contact in spectra, against 0.20 for predicting no change, though it met the bar in devices and, over all the spectra, for a change of channel", "least_change_taken_as_resolved": "0.45 eV"}}, "failed": {"a barrier's change between two contacts, against spectra": "an error in a change of 0.23 eV, against a bar of 0.40 and 0.20 for predicting no change, though it beat that against devices"}}, "limits": "This is an ideal, clean and static contact to an undoped sheet, unlike a metal that is evaporated straight onto one. The free sheet's edges are moved rigidly, which leaves out the contact's screening of the gap and the mixing of their states. Barriers read from transistors can be far lower. Only pure Fe, Co and Ni have spin, and no charge density wave is looked for. The sheet can shift one thin slab's work function by up to about 0.3 eV.", "caution": "Some of these results are doubtful; see the notes after them.", "definitions": "The electron barrier is the sheet's conduction edge less the Fermi level, and the hole barrier the Fermi level less its valence edge. The spacing is between the two facing planes of atoms. The work of separation parts the two without letting either relax.", "free_sheet": {"structure": "2H", "lattice_A": [3.17, 3.17], "ionisation_energy_eV": 5.89, "electron_affinity_eV": 3.823}, "values": {"electron_barrier_eV": 0.217, "hole_barrier_eV": 1.849, "work_function_of_slab_underside_eV": 3.686, "vacuum_level_change_on_adding_sheet_eV": 0.384, "rigid_work_of_separation_J_per_m2": 0.633, "spacing_between_outer_planes_A": 3.019}, "cells": [{"contact_thickness": "4 planes", "contact_strains": [0.0017, -0.0085], "area_A2": 69.6, "weight": 0.5, "values": {"electron_barrier_eV": 0.213, "hole_barrier_eV": 1.853, "work_function_of_slab_underside_eV": 3.647, "vacuum_level_change_on_adding_sheet_eV": 0.422, "rigid_work_of_separation_J_per_m2": 0.609, "spacing_between_outer_planes_A": 3.049}, "largest_force_eV_per_A": 0.016, "structure_from_learned_potential": {"cell_A": [[3.17, 0.0, 0.0], [0.0, 21.959, 0.0], [0.0, 0.0, 27.243]], "symbols": ["W", "S", "S", "W", "S", "S", "W", "S", "S", "W", "S", "S", "W", "S", "S", "W", "S", "S", "W", "S", "S", "W", "S", "S", "Nb", "Nb", "Nb", "Nb", "Nb", "Nb", "Nb", "C", "C", "C", "C", "C", "C", "C", "Nb", "Nb", "Nb", "Nb", "Nb", "Nb", "Nb", "C", "C", "C", "C", "C", "C", "C", "Nb", "Nb", "Nb", "Nb", "Nb", "Nb", "Nb", "C", "C", "C", "C", "C", "C", "C", "Nb", "Nb", "Nb", "Nb", "Nb", "Nb", "Nb", "C", "C", "C", "C", "C", "C", "C"], "positions_A": [[2.372, 14.262, 18.41], [2.382, 16.158, 19.89], [2.402, 16.026, 16.764], [3.968, 17.014, 18.29], [3.954, 18.862, 19.833], [3.932, 18.84, 16.708], [2.367, 19.776, 18.267], [2.382, 21.564, 19.881], [2.403, 21.663, 16.756], [3.971, 22.535, 18.35], [3.957, 24.279, 20.018], [3.944, 24.452, 16.889], [2.37, 25.277, 18.506], [2.38, 27.031, 20.172], [2.391, 27.179, 17.042], [3.967, 28.013, 18.647], [3.961, 29.828, 20.243], [3.956, 29.851, 17.113], [2.375, 30.749, 18.678], [2.379, 32.632, 20.181], [2.389, 32.511, 17.05], [3.964, 33.484, 18.574], [3.958, 35.397, 20.03], [3.944, 35.215, 16.9], [0.024, 18.825, 13.672], [-0.023, 15.691, 13.672], [0.013, 12.555, 13.67], [-0.006, 9.414, 13.669], [-0.009, 6.272, 13.669], [0.014, 3.134, 13.67], [-0.024, -0.002, 13.672], [1.582, 20.388, 13.845], [1.581, 17.257, 13.845], [1.587, 14.124, 13.859], [1.577, 10.985, 13.872], [1.587, 7.841, 13.878], [1.577, 4.698, 13.872], [1.586, 1.561, 13.858], [1.585, 20.391, 11.512], [1.585, 17.254, 11.512], [1.585, 14.117, 11.512], [1.585, 10.98, 11.512], [1.585, 7.843, 11.512], [1.585, 4.706, 11.512], [1.585, 1.568, 11.512], [0.0, 0.0, 11.598], [0.0, 18.822, 11.598], [0.0, 15.685, 11.598], [0.0, 12.548, 11.598], [0.0, 9.411, 11.598], [0.0, 6.274, 11.598], [0.0, 3.137, 11.598], [0.0, 0.0, 9.375], [0.0, 18.822, 9.375], [0.0, 15.685, 9.375], [0.0, 12.548, 9.375], [0.0, 9.411, 9.375], [0.0, 6.274, 9.375], [0.0, 3.137, 9.375], [1.585, 1.568, 9.271], [1.585, 20.391, 9.271], [1.585, 17.254, 9.271], [1.585, 14.117, 9.271], [1.585, 10.98, 9.271], [1.585, 7.843, 9.271], [1.585, 4.706, 9.271], [1.585, 1.568, 7.212], [1.585, 20.391, 7.212], [1.585, 17.254, 7.212], [1.585, 14.117, 7.212], [1.585, 10.98, 7.212], [1.585, 7.843, 7.212], [1.585, 4.706, 7.212], [0.0, 3.137, 7.0], [0.0, 0.0, 7.0], [0.0, 18.822, 7.0], [0.0, 15.685, 7.0], [0.0, 12.548, 7.0], [0.0, 9.411, 7.0], [0.0, 6.274, 7.0]]}, "structure_after_dft": {"cell_A": [[3.17, 0.0, 0.0], [0.0, 21.959, 0.0], [0.0, 0.0, 27.243]], "symbols": ["W", "S", "S", "W", "S", "S", "W", "S", "S", "W", "S", "S", "W", "S", "S", "W", "S", "S", "W", "S", "S", "W", "S", "S", "Nb", "Nb", "Nb", "Nb", "Nb", "Nb", "Nb", "C", "C", "C", "C", "C", "C", "C", "Nb", "Nb", "Nb", "Nb", "Nb", "Nb", "Nb", "C", "C", "C", "C", "C", "C", "C", "Nb", "Nb", "Nb", "Nb", "Nb", "Nb", "Nb", "C", "C", "C", "C", "C", "C", "C", "Nb", "Nb", "Nb", "Nb", "Nb", "Nb", "Nb", "C", "C", "C", "C", "C", "C", "C"], "positions_A": [[2.375, 14.254, 18.312], [2.395, 16.171, 19.758], [2.42, 16.0, 16.636], [3.979, 17.013, 18.155], [3.95, 18.867, 19.685], [3.922, 18.845, 16.566], [2.364, 19.788, 18.13], [2.395, 21.56, 19.756], [2.418, 21.696, 16.632], [3.982, 22.551, 18.243], [3.957, 24.266, 19.937], [3.942, 24.492, 16.811], [2.37, 25.289, 18.445], [2.384, 27.018, 20.133], [2.391, 27.204, 17.004], [3.969, 28.017, 18.62], [3.962, 29.825, 20.22], [3.957, 29.852, 17.087], [2.378, 30.747, 18.653], [2.383, 32.642, 20.138], [2.391, 32.49, 17.008], [3.966, 33.476, 18.522], [3.957, 35.412, 19.941], [3.942, 35.179, 16.816], [0.044, 18.822, 13.712], [-0.037, 15.691, 13.712], [0.021, 12.556, 13.707], [-0.004, 9.415, 13.701], [-0.01, 6.269, 13.701], [0.026, 3.128, 13.708], [-0.04, -0.006, 13.713], [1.584, 20.387, 13.822], [1.583, 17.256, 13.822], [1.587, 14.122, 13.831], [1.581, 10.984, 13.843], [1.59, 7.842, 13.849], [1.581, 4.7, 13.844], [1.587, 1.561, 13.832], [1.585, 20.391, 11.535], [1.585, 17.254, 11.535], [1.585, 14.117, 11.535], [1.585, 10.98, 11.535], [1.585, 7.843, 11.535], [1.585, 4.706, 11.535], [1.585, 1.568, 11.535], [0.0, 0.0, 11.645], [0.0, 18.822, 11.645], [0.0, 15.685, 11.645], [0.0, 12.548, 11.645], [0.0, 9.411, 11.645], [0.0, 6.274, 11.645], [0.0, 3.137, 11.645], [0.0, 0.0, 9.426], [0.0, 18.822, 9.426], [0.0, 15.685, 9.426], [0.0, 12.548, 9.426], [0.0, 9.411, 9.426], [0.0, 6.274, 9.426], [0.0, 3.137, 9.426], [1.585, 1.568, 9.293], [1.585, 20.391, 9.293], [1.585, 17.254, 9.293], [1.585, 14.117, 9.293], [1.585, 10.98, 9.293], [1.585, 7.843, 9.293], [1.585, 4.706, 9.293], [1.585, 1.568, 7.25], [1.585, 20.391, 7.25], [1.585, 17.254, 7.25], [1.585, 14.117, 7.25], [1.585, 10.98, 7.25], [1.585, 7.843, 7.25], [1.585, 4.706, 7.25], [0.0, 3.137, 7.08], [0.0, 0.0, 7.08], [0.0, 18.822, 7.08], [0.0, 15.685, 7.08], [0.0, 12.548, 7.08], [0.0, 9.411, 7.08], [0.0, 6.274, 7.08]]}}, {"contact_thickness": "5 planes", "contact_strains": [0.0017, -0.0085], "area_A2": 69.6, "weight": 0.5, "values": {"electron_barrier_eV": 0.221, "hole_barrier_eV": 1.846, "work_function_of_slab_underside_eV": 3.724, "vacuum_level_change_on_adding_sheet_eV": 0.347, "rigid_work_of_separation_J_per_m2": 0.656, "spacing_between_outer_planes_A": 2.99}, "largest_force_eV_per_A": 0.019, "structure_from_learned_potential": {"cell_A": [[3.17, 0.0, 0.0], [0.0, 21.959, 0.0], [0.0, 0.0, 29.492]], "symbols": ["W", "S", "S", "W", "S", "S", "W", "S", "S", "W", "S", "S", "W", "S", "S", "W", "S", "S", "W", "S", "S", "W", "S", "S", "Nb", "Nb", "Nb", "Nb", "Nb", "Nb", "Nb", "C", "C", "C", "C", "C", "C", "C", "Nb", "Nb", "Nb", "Nb", "Nb", "Nb", "Nb", "C", "C", "C", "C", "C", "C", "C", "Nb", "Nb", "Nb", "Nb", "Nb", "Nb", "Nb", "C", "C", "C", "C", "C", "C", "C", "Nb", "Nb", "Nb", "Nb", "Nb", "Nb", "Nb", "C", "C", "C", "C", "C", "C", "C", "Nb", "Nb", "Nb", "Nb", "Nb", "Nb", "Nb", "C", "C", "C", "C", "C", "C", "C"], "positions_A": [[2.399, 20.497, 20.641], [2.41, 22.39, 22.126], [2.431, 22.266, 19.0], [3.996, 23.25, 20.528], [3.981, 25.093, 22.079], [3.958, 25.084, 18.955], [2.393, 26.014, 20.517], [2.41, 27.796, 22.138], [2.43, 27.906, 19.012], [3.998, 28.772, 20.61], [3.985, 30.513, 22.282], [3.972, 30.69, 19.154], [2.398, 31.513, 20.771], [2.408, 33.27, 22.433], [2.418, 33.41, 19.304], [3.994, 34.248, 20.906], [3.989, 36.07, 22.492], [3.984, 36.077, 19.363], [2.404, 36.984, 20.922], [2.407, 38.872, 22.416], [2.418, 38.739, 19.285], [3.992, 39.717, 20.805], [3.985, 41.632, 22.261], [3.97, 41.45, 19.132], [0.013, 18.828, 15.926], [-0.008, 15.688, 15.926], [-0.008, 12.544, 15.926], [0.013, 9.406, 15.926], [-0.025, 6.27, 15.93], [0.024, 3.138, 15.928], [-0.024, 0.004, 15.93], [1.586, 20.398, 16.112], [1.576, 17.26, 16.125], [1.586, 14.115, 16.133], [1.576, 10.97, 16.129], [1.585, 7.832, 16.115], [1.581, 4.7, 16.101], [1.581, 1.571, 16.097], [1.585, 20.391, 13.793], [1.585, 17.254, 13.793], [1.585, 14.117, 13.793], [1.585, 10.98, 13.793], [1.585, 7.843, 13.793], [1.585, 4.706, 13.793], [1.585, 1.568, 13.793], [0.0, 0.0, 13.838], [0.0, 18.822, 13.838], [0.0, 15.685, 13.838], [0.0, 12.548, 13.838], [0.0, 9.411, 13.838], [0.0, 6.274, 13.838], [0.0, 3.137, 13.838], [0.0, 0.0, 11.562], [0.0, 18.822, 11.562], [0.0, 15.685, 11.562], [0.0, 12.548, 11.562], [0.0, 9.411, 11.562], [0.0, 6.274, 11.562], [0.0, 3.137, 11.562], [1.585, 1.568, 11.562], [1.585, 20.391, 11.562], [1.585, 17.254, 11.562], [1.585, 14.117, 11.562], [1.585, 10.98, 11.562], [1.585, 7.843, 11.562], [1.585, 4.706, 11.562], [1.585, 1.568, 9.346], [1.585, 20.391, 9.346], [1.585, 17.254, 9.346], [1.585, 14.117, 9.346], [1.585, 10.98, 9.346], [1.585, 7.843, 9.346], [1.585, 4.706, 9.346], [0.0, 3.137, 9.293], [0.0, 0.0, 9.293], [0.0, 18.822, 9.293], [0.0, 15.685, 9.293], [0.0, 12.548, 9.293], [0.0, 9.411, 9.293], [0.0, 6.274, 9.293], [0.0, 3.137, 7.217], [0.0, 0.0, 7.217], [0.0, 18.822, 7.217], [0.0, 15.685, 7.217], [0.0, 12.548, 7.217], [0.0, 9.411, 7.217], [0.0, 6.274, 7.217], [1.585, 4.706, 7.0], [1.585, 1.568, 7.0], [1.585, 20.391, 7.0], [1.585, 17.254, 7.0], [1.585, 14.117, 7.0], [1.585, 10.98, 7.0], [1.585, 7.843, 7.0]]}, "structure_after_dft": {"cell_A": [[3.17, 0.0, 0.0], [0.0, 21.959, 0.0], [0.0, 0.0, 29.492]], "symbols": ["W", "S", "S", "W", "S", "S", "W", "S", "S", "W", "S", "S", "W", "S", "S", "W", "S", "S", "W", "S", "S", "W", "S", "S", "Nb", "Nb", "Nb", "Nb", "Nb", "Nb", "Nb", "C", "C", "C", "C", "C", "C", "C", "Nb", "Nb", "Nb", "Nb", "Nb", "Nb", "Nb", "C", "C", "C", "C", "C", "C", "C", "Nb", "Nb", "Nb", "Nb", "Nb", "Nb", "Nb", "C", "C", "C", "C", "C", "C", "C", "Nb", "Nb", "Nb", "Nb", "Nb", "Nb", "Nb", "C", "C", "C", "C", "C", "C", "C", "Nb", "Nb", "Nb", "Nb", "Nb", "Nb", "Nb", "C", "C", "C", "C", "C", "C", "C"], "positions_A": [[2.389, 20.483, 20.508], [2.416, 22.406, 21.946], [2.447, 22.228, 18.828], [4.001, 23.247, 20.345], [3.962, 25.099, 21.877], [3.929, 25.088, 18.764], [2.375, 26.028, 20.327], [2.415, 27.791, 21.963], [2.443, 27.948, 18.841], [4.003, 28.792, 20.458], [3.973, 30.494, 22.167], [3.957, 30.745, 19.042], [2.386, 31.527, 20.683], [2.401, 33.249, 22.38], [2.408, 33.446, 19.251], [3.987, 34.251, 20.87], [3.98, 36.064, 22.466], [3.975, 36.08, 19.334], [2.395, 36.979, 20.895], [2.401, 38.886, 22.363], [2.41, 38.707, 19.233], [3.984, 39.706, 20.738], [3.972, 41.652, 22.142], [3.951, 41.397, 19.02], [0.038, 18.832, 15.984], [-0.007, 15.69, 15.976], [-0.018, 12.544, 15.975], [0.044, 9.401, 15.984], [-0.065, 6.267, 15.994], [0.074, 3.136, 15.992], [-0.063, 0.006, 15.993], [1.59, 20.396, 16.109], [1.577, 17.259, 16.122], [1.596, 14.116, 16.129], [1.577, 10.973, 16.126], [1.59, 7.834, 16.113], [1.583, 4.7, 16.1], [1.584, 1.569, 16.099], [1.585, 20.391, 13.854], [1.585, 17.254, 13.854], [1.585, 14.117, 13.854], [1.585, 10.98, 13.854], [1.585, 7.843, 13.854], [1.585, 4.706, 13.854], [1.585, 1.568, 13.854], [0.0, 0.0, 13.858], [0.0, 18.822, 13.858], [0.0, 15.685, 13.858], [0.0, 12.548, 13.858], [0.0, 9.411, 13.858], [0.0, 6.274, 13.858], [0.0, 3.137, 13.858], [0.0, 0.0, 11.608], [0.0, 18.822, 11.608], [0.0, 15.685, 11.608], [0.0, 12.548, 11.608], [0.0, 9.411, 11.608], [0.0, 6.274, 11.608], [0.0, 3.137, 11.608], [1.585, 1.568, 11.611], [1.585, 20.391, 11.611], [1.585, 17.254, 11.611], [1.585, 14.117, 11.611], [1.585, 10.98, 11.611], [1.585, 7.843, 11.611], [1.585, 4.706, 11.611], [1.585, 1.568, 9.381], [1.585, 20.391, 9.381], [1.585, 17.254, 9.381], [1.585, 14.117, 9.381], [1.585, 10.98, 9.381], [1.585, 7.843, 9.381], [1.585, 4.706, 9.381], [0.0, 3.137, 9.355], [0.0, 0.0, 9.355], [0.0, 18.822, 9.355], [0.0, 15.685, 9.355], [0.0, 12.548, 9.355], [0.0, 9.411, 9.355], [0.0, 6.274, 9.355], [0.0, 3.137, 7.256], [0.0, 0.0, 7.256], [0.0, 18.822, 7.256], [0.0, 15.685, 7.256], [0.0, 12.548, 7.256], [0.0, 9.411, 7.256], [0.0, 6.274, 7.256], [1.585, 4.706, 7.079], [1.585, 1.568, 7.079], [1.585, 20.391, 7.079], [1.585, 17.254, 7.079], [1.585, 14.117, 7.079], [1.585, 10.98, 7.079], [1.585, 7.843, 7.079]]}}], "notes_on_the_results": {"notes": ["in the first cell, the atoms of the sheet's lowest plane differ in height by 0.5 Å, so the barriers are means over unlike places", "in the second cell, the atoms of the sheet's lowest plane differ in height by 0.6 Å, so the barriers are means over unlike places", "in the slab's own method the sheet's conduction edge lies at +0.06 eV from the Fermi level, so with 0.1 eV of smearing electrons enter that band and hold the Fermi level there; the electron barrier uses HSE06's edge with its spin–orbit shift, which lies at +0.15 eV from that one", "some of the sheet's atoms lie about a bond's length from the contact's, so mixed states may lie in its gap"]}, "run_times": ["starting structure from the learned potential PET-MAD, 2 runs (80 to 94 atoms): 40 to 53 s each on 16 vCPUs (AMD EPYC).", "r²SCAN+rVV10 relaxation in our DFT code, 2 runs (80 to 94 atoms): 544 to 1,143 s each on 16 vCPUs (AMD EPYC).", "r²SCAN+rVV10 single point in our DFT code, 2 runs (80 to 94 atoms): 77 to 158 s each on 60 vCPUs (AMD EPYC).", "r²SCAN+rVV10 single points on the whole and its two parts in our DFT code, 2 runs (80 to 94 atoms): 226 to 250 s each on 16 vCPUs (AMD EPYC)."]}